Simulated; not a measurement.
{"formula": "Hf4NiRh", "space_group": "I422", "property": "orbital make-up of the electronic states", "method": {"name": "r²SCAN, with Löwdin's projections of the states", "program": "our DFT code", "known_error": "In our tests on 61 crystals, our DFT code and VASP agreed within 0.05 eV on a centre and 1 point on a share nine times in ten, but another choice of orbitals often changes a share by 10 to 60% of itself, and typically moves a centre by 0.1 eV, or by 0.3 for an early metal's d and 0.7 for a metal's p."}, "notes": ["Our DFT code projects the states on free atoms' orbitals, made orthogonal by Löwdin's method, and our own script averages over energy, so counts and shares are approximate.", "A shell's centre is the mean energy of the middle 80% of its filled states, over all its element's atoms, and its marks are the means around their 10% and 90% points. Its count includes its share of the bonds, so a formally empty shell has one too.", "Energies are from the Fermi level, and states are counted down to −12 eV, or −17 for Hf 5d. A shell may have gaps between its marks, so its centre is a mean and needn't be a level. Weight in a distant band can pull a mark far out, and the centre too.", "Densities of states are of both spins, and are converged to about 5%, except beside narrow peaks and in dips. Those at the Fermi level are averaged over about 0.1 eV, so beside a steep edge they take in its tail.", "The rest of the states lies in shells that aren't named, such as most elements' outer s, or in no orbital, as between the atoms. Most metals' empty p shells aren't projected on, so their neighbours' counts and shares take in part of that weight.", "These states are calculated without spin–orbit coupling, which would split Hf 5d."], "structure": {"cell": {"a": 6.425, "c": 5.375}, "sites": [["Hf", "8j", 0.3347, 0.8347, 0.25], ["Ni", "2a", 0, 0, 0], ["Rh", "2b", 0, 0, 0.5]], "relaxed_in": "r²SCAN", "starting_structure": "a calculated one from the Alexandria database"}, "values": {"filled_shells": {"Hf 5d": {"electrons_per_atom": 3.0, "centre_eV": -1.79, "lower_mark_eV": -4.3, "upper_mark_eV": -0.2}, "Ni 3d": {"electrons_per_atom": 8.8, "centre_eV": -2.27, "lower_mark_eV": -3.4, "upper_mark_eV": -1.3}, "Rh 4d": {"electrons_per_atom": 8.3, "centre_eV": -3.38, "lower_mark_eV": -4.4, "upper_mark_eV": -1.6}}, "states_at_the_fermi_level_per_eV_per_atom": 1.32, "mean_states_per_eV_per_atom_in_ranges_from_the_fermi_level": {"−1.5 to 0 eV": 0.93, "−0.3 to 0 eV": 1.6, "0 to 0.3 eV": 0.85, "0 to 1.5 eV": 0.88}, "shares_at_the_fermi_level_percent": {"Hf 5d": 72, "Ni 3d": 8, "Rh 4d": 7, "the rest": 13}, "states_at_the_fermi_level_per_eV_per_atom_of_its_element": {"Hf 5d": 1.43, "Ni 3d": 0.63, "Rh 4d": 0.52}}, "ground_state": {"method": "r²SCAN", "program": "our DFT code", "energy_above_hull_meV_per_atom": 35, "magnetic_order": "none"}, "notes_on_the_results": {"notes": ["Within 1.5 eV of the Fermi level the density of states, per eV and atom and averaged over about 0.1 eV, is highest (1.67) at −0.25 eV. It stays above half of that from −0.58 to +0.13 eV. Within 1.5 eV of the Fermi level it is lowest (0.47) at −1.35 eV.", "The remaining notes are on the crystal's structure and ground state.", "The crystal lies 35 meV per atom above another structure of this formula, one from the Materials Project in space group F-43m."]}, "run_times": {"this_property": ["Our DFT code, r²SCAN single point with density of states (6 atoms, 9×9×9 k-mesh, 16×16×16 k-mesh for the density of states): 34 s on 16 vCPUs (AMD EPYC)."]}}